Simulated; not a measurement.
{"step": "Ni(CH3C(O)CHC(CH2)O)* → Ni* + CH3C(O)CHC(CH2)O*", "face": "NiSi₂(111)", "about": "Part of a network of reactions for the thermal atomic layer deposition of NiSi2 on itself. The slab was cut from the crystal at rev-vdW-DF2's lattice (a = 5.437 Å), and is 10.9 Å thick, with its lowest 50% of atoms held and Si outermost. In rev-vdW-DF2 it had the lowest surface energy of 18 endings of 9 low-index faces that aren't polar, each in its smallest cell, at chemical potentials midway between those of the film's equilibria with its two neighbouring solids. In rev-vdW-DF2's tests of this slab with Cl, CO and an adatom, a finer k-mesh than the energies' moved an energy of adsorption by up to 0.02 eV (2.5%), a wider cell (where the site was the same) by 0.009 eV (1.1%), and more held layers by 0.01 eV (1.2%), where the percentages are of those energies' mean size.", "method": "Plane-wave PAW DFT in our DFT code. rev-vdW-DF2 made the structures and vibrations, from starts that learned potentials proposed, and r²SCAN+rVV10, optB88-vdW and RPBE are single points on those structures. optB88-vdW is close kin to rev-vdW-DF2, so their agreement shows little, and RPBE has no dispersion, so it binds large fragments too weakly. A star marks what is adsorbed. Each fragment is alone in its cell on a clean face, where a film that grows is crowded and rough. Energies are electronic, with no zero-point energy unless they say so. The slab is Ni36Si72, with its lowest 54 atoms held, in a cell of 1.15 nm² by 30 Å, with a dipole correction. Its k-mesh is 2×2 shifted for structures and 3×3 shifted for energies, which are extrapolated from a Gaussian smearing of 0.2 eV. Each energy had a search for lower electronic states. rev-vdW-DF2's also tested for a magnet, and the other methods have spin only where it found one. Wavenumbers are with the slab held still, so by the reduced mass the stretch of a bond to one of its atoms is too low, by up to about half where that atom is much the lighter. Reactants and products are each at their lowest found, and apart, from runs that aren't among those timed here. Atoms count as bonded within 1.22 times the sum of their covalent radii plus 0.1 Å, and hollows of different stacking aren't told apart.", "search": "The learned potential PET-MAD began 32 scans, and refined the lowest, which it also tried at 24 other places. Another learned potential climbed from 32 copies of the lowest tops. DFT tried 2 of the lowest paths, and a lower one may exist. Moves between sites and conformers are taken to be faster than the step. One calculator jumped between all these structures, which is the likely cause of any warning on its trajectory's energy.", "known_errors": ["Against 15 barriers of small molecules on Ru, Rh, Ir and NiAl, derived from measurements (three are those of functionals that match molecular beams, one of them RPBE), the mean absolute error was 0.41 eV (46% of the mean size) in rev-vdW-DF2, 0.50 (55%) in r²SCAN+rVV10, 0.35 (39%) in optB88-vdW and 0.16 (18%) in RPBE. On average rev-vdW-DF2 put the 7 from the gas 0.56 eV (77%) too low, the 5 splittings on the surface 0.29 eV (31%) too low and the 3 recombinations 0.28 eV (22%) too high. In rev-vdW-DF2, 29 differences between them of over 0.2 eV (0.87 on average) were 58% off, and 86% had the right sign. So rev-vdW-DF2 missed our pass mark (0.2 eV and 25%, with differences under 50% off and 85% right in sign). RPBE met it. Trends between faces are barely tested. No measured case had a halogen, a precursor or a large ligand, or was on Mo or a silicide.", "In all 26 whole reactions that were checked against tabulated enthalpies (of metal halides, carbonyls and RuO₄), all four methods put the way from the gaseous precursor to the film too far uphill, by a mean 1.6 to 1.9 eV a molecule (47% to 57% of the mean size). Their spread doesn't show this error, and how it's shared among the steps is unknown.", "A random 162 steps were searched again on PET-MAD alone, about three times as hard and from another seed. In rev-vdW-DF2 its top was over 0.1 eV lower (about 14% of a typical barrier) in 24, and that much higher in 11. Only 10 of the lower ones were converged saddles that lead to the products, and those were at most 0.5 eV lower.", "As a test of the program alone, VASP made r²SCAN+rVV10 single points on the same structures for 1099 steps of smaller fragments without spin. Its barriers differed from our DFT code's by a mean 0.004 eV (0.6% of their mean size), and by at most 0.03."], "outcome": "The top is a saddle that was converged on DFT's forces, with a negative curvature along its mode. DFT relaxations from its two sides gave the structures before and after it. Those could stop at 0.05 eV/Å, so either may be a shelf and no true minimum.", "top_above_the_reactants_eV": {"r²SCAN+rVV10": 1.01, "optB88-vdW": 0.9, "RPBE": 0.95}, "reaction_energy_eV": {"rev-vdW-DF2": 0.24, "r²SCAN+rVV10": 0.19, "optB88-vdW": 0.18, "RPBE": 0.09, "range": "0.15 eV, 86% of their mean size (0.06 eV without RPBE)", "signs": "agree"}, "rates": {"about": "By transition-state theory, at kT/h over the highest in free energy of the top and the two sides, with no tunnelling, diffusion or count of equivalent paths. Where two fragments meet, a constant is per site, and is to be multiplied by both coverages. The adsorbate's atoms vibrate harmonically on a rigid slab, with imaginary modes and those under 50 cm⁻¹ raised to that, which understates the entropy of what is loosely bound.", "°C": [200, 300, 400], "forward": {"rev-vdW-DF2_zero_point_change_to_the_top_eV": 0.0, "rev-vdW-DF2_prefactor_over_the_top_at_300_°C_per_s": "1.5e+12", "log10_rate_constant_per_s": {"rev-vdW-DF2": [1.7, 3.5, 4.8], "r²SCAN+rVV10": [1.4, 3.2, 4.6], "optB88-vdW": [2.6, 4.2, 5.4], "RPBE": [2.0, 3.8, 5.0], "range": [1.2, 1.0, 0.8], "range_without_RPBE": [1.2, 1.0, 0.8]}}, "backward": {"rev-vdW-DF2_zero_point_change_to_the_top_eV": 0.0, "rev-vdW-DF2_prefactor_over_the_top_at_300_°C_per_s": "3.4e+11", "log10_rate_constant_per_s": {"rev-vdW-DF2": [3.6, 5.0, 5.9], "r²SCAN+rVV10": [2.7, 4.2, 5.3], "optB88-vdW": [3.9, 5.2, 6.1], "RPBE": [2.3, 3.9, 5.0], "range": [1.6, 1.3, 1.1], "range_without_RPBE": [1.2, 1.0, 0.8]}}}, "in_rev-vdW-DF2": {"apart": {"Ni(CH3C(O)CHC(CH2)O)*": "Ni to 3 Ni and 4 Si; O to 1 Si (×2)", "Ni*": "Ni to 3 Ni and 4 Si", "CH3C(O)CHC(CH2)O*": "O to 1 Si (×2)"}, "along_the_path": {"before": {"eV_against_the_top_on_the_structures_mesh": -0.68, "parting_Ni1–O14_Å": 2.03, "bonded": "Ni to 3 Ni and 4 Si; C to 1 Si; O to 1 Si"}, "top": {"eV_against_the_top_on_the_structures_mesh": 0.0, "parting_Ni1–O14_Å": 3.01, "bonded": "Ni to 3 Ni and 4 Si; C to 1 Si; O to 1 Ni and 1 Si; O to 1 Si"}, "after": {"eV_against_the_top_on_the_structures_mesh": -0.01, "parting_Ni1–O14_Å": 3.21, "bonded": "Ni to 3 Ni and 4 Si; C to 1 Si; O to 1 Ni and 1 Si; O to 1 Si"}}, "at_the_top": {"bonds_to_the_slab_Å": {"Ni1–Si(s)": [2.17, 2.19, 2.23, 2.26], "Ni1–Ni(s)": [2.47, 2.58, 2.58], "C2–Si(s)": [1.97], "O6–Si(s)": [1.75], "O6–Ni(s)": [2.19], "O14–Si(s)": [1.75]}, "own_bonds_Å": {"C2–C5": 1.47, "C5–O6": 1.35, "C5–C7": 1.39, "C7–C9": 1.39, "C9–C10": 1.49, "C9–O14": 1.33}, "bader_charge_e": -2.22, "bader_charges_e": {"Ni1": -0.47, "C2": -0.54, "C5": 0.54, "O6": -1.33, "C7": -0.01, "C9": 0.62, "C10": 0.04, "O14": -1.31}, "work_function_eV": {"clean": 4.74, "with_it": 3.54}, "d_band_centre_of_the_bonded_atoms_when_clean_eV": -2.67, "largest_move_of_a_slab_atom_Å": 1.18, "wavenumbers_cm-1": "30 97 116 138 147 184 203 218 225 266 278 286 380 446 506 529 569 633 674 746 801 899 918 993 1003 1033 1072 1128 1243 1280 1339 1354 1391 1413 1447 1505 2870 2936 2989 3005 3054 3123", "structure_Å": "Ni1 0.00 0.00 0.55; C2 -5.51 1.57 1.86; H3 -6.14 1.01 2.56; H4 -5.77 2.64 1.92; C5 -4.08 1.39 2.15; O6 -3.25 1.84 1.18; C7 -3.54 0.90 3.33; H8 -4.21 0.51 4.09; C9 -2.19 1.07 3.65; C10 -1.62 0.74 4.99; H11 -0.87 -0.07 4.88; H12 -1.09 1.61 5.39; H13 -2.39 0.42 5.70; O14 -1.31 1.55 2.78; Si(s) -0.15 0.12 -1.63; Ni(s) -0.20 2.33 -0.55; Ni(s) 1.81 -1.04 -0.78; Ni(s) -2.03 -0.98 -0.69; Si(s) -1.55 1.43 1.05; Si(s) -0.13 -2.18 0.07; Si(s) 1.87 1.19 0.10; Si(s) -5.93 1.22 -0.03; Ni(s) -4.02 2.37 -0.80"}}, "doubts": ["Some of these results are doubtful; see the notes after them."], "notes_on_the_results": {"doubts": ["On a rigid slab the saddle has no imaginary mode, so its lowest one is left out of the rates.", "The top moves an atom of the slab by 1.18 Å, so it doesn't simply lie on the face as that was cut."]}, "run_times": ["a search for a fragment's poses with the learned potential PET-MAD (122 atoms): 1,271 s on 16 vCPUs (Intel Xeon).", "a search for a step's saddles with the learned potential PET-MAD (122 atoms): 1,503 s on 16 vCPUs (AMD EPYC).", "rev-vdW-DF2 search for a saddle and its ends in our DFT code, with the learned potential PET-MAD choosing the steps (122 atoms): 2,619 s on 16 vCPUs (AMD EPYC).", "rev-vdW-DF2 relaxation of a slab in our DFT code (108 atoms): 33 s on 16 vCPUs (AMD EPYC).", "rev-vdW-DF2 single point on a slab in our DFT code, with a search for lower electronic states, 3 runs (108 to 122 atoms): 26 to 413 s each on 16 vCPUs (AMD EPYC).", "r²SCAN+rVV10 single point on a slab in our DFT code, with a search for lower electronic states, 2 runs (108 to 122 atoms): 154 to 362 s each on 16 vCPUs (AMD EPYC, Intel Xeon).", "optB88-vdW single point on a slab in our DFT code, with a search for lower electronic states, 2 runs (108 to 122 atoms): 47 to 101 s each on 16 vCPUs (AMD EPYC, Intel Xeon).", "RPBE single point on a slab in our DFT code, with a search for lower electronic states, 2 runs (108 to 122 atoms): 34 to 308 s each on 16 vCPUs (AMD EPYC, Intel Xeon).", "searches for saddles and their ends with a learned potential, and not DFT (122 atoms): 40 s on one shared H100.", "rev-vdW-DF2 force constants of an adsorbate by finite differences in our DFT code, 3 runs (122 atoms): 490 to 593 s each on 16 vCPUs (AMD EPYC)."]}